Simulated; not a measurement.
{"formula": "CdF2", "space_group": "Fm-3m", "property": "the optical frequencies, with the atoms that move in each", "method": {"name": "lattice dynamics at Γ, starting from the crystal as relaxed in PBE+D3", "program": "our DFT code", "run_in": "PBE+D3", "as_run": ["Our DFT code calculated the vibrations at Γ by perturbation theory in PBE+D3, for the relaxed crystal."], "in_general": "The harmonic frequencies at the zone centre of the primitive cell are calculated in the ground state's own method and magnetic order, for a metal or an insulator. They leave out the longitudinal shift, anharmonicity and the rest of the zone, so they can't show that a crystal is stable. Against 15 or more crystals' measurements, r²SCAN's and HSE06's highest frequency was typically 2 or 3% off, more if soft. Our DFT code gives the force constants, or VASP the forces on displaced atoms, from which our own scripts take them. The scripts impose the crystal's symmetry and the acoustic sum rule, and find the modes."}, "notes": ["Our DFT code calculated the vibrations at Γ by perturbation theory in PBE+D3, for the relaxed crystal."], "values": {"lowest_optical_vibration_at_Γ_in_cm⁻¹": 206, "highest_vibration_at_Γ_without_the_longitudinal_shift_in_cm⁻¹": 296}, "structure": {"cell": {"a": 5.445}, "sites": [["Cd", "4a", 0, 0, 0], ["F", "8c", 0.25, 0.25, 0.25]], "relaxed_in": "PBE+D3", "starting_structure": "a measured one from the Crystallography Open Database"}, "notes_on_the_results": {"notes": ["Optical vibrations at Γ in cm⁻¹, each with the element that has the largest share of its kinetic energy: 206 (×3, 75% F), 296 (×3, 100% F). In a polar crystal these are the transverse frequencies.", "Each element's frequency in cm⁻¹, if one of its atoms moved in every primitive cell, all in step, with the other atoms held, as a root mean square over sites and directions: Cd 103 and F 244. That leaves out the forces between an atom and its own copies, the nearest 3.8 Å away, so an atom that moved alone could be far faster. The root mean square of all the frequencies at Γ, with the three acoustic ones as zero, is 208 cm⁻¹."]}, "run_times": {"this_calculation": ["Our DFT code, PBE+D3 DFPT Γ-point phonons with their ground state (3 atoms, 6×6×6 k-mesh): 3 s on 4 vCPUs (Intel Xeon)."]}}